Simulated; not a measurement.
{"formula": "C4H6CdClN3O3S", "space_group": "P-1", "property": "Bader charges", "method": {"name": "r²SCAN+rVV10, with Bader's analysis of the density", "program": "our DFT code", "known_error": "In our tests on over 100 crystals, our DFT code's and VASP's mean charges of an element differed by 0.01 e in the median, and by about 0.3 e at most, in perchlorates, where our DFT code's match a calculation with all the electrons."}, "notes": ["Sites are numbered by element in the order of the structure's list, and are given only where an element's atoms differ by 0.05 e or more.", "A Bader charge is not an oxidation state: in a salt it's usually smaller, and in an alloy it also counts how the atoms share the space.", "Our own script averages the atoms' charges, and gives any maximum of the density on a bond between two like atoms of a non-metal or metalloid to those atoms.", "The remaining notes are on the crystal's structure and ground state.", "The gap in r²SCAN+rVV10 is typically 20 to 30% too narrow, by our tests."], "structure": {"cell": {"a": 6.118, "b": 7.914, "c": 8.504, "alpha": 94.52, "beta": 102.26, "gamma": 91.86}, "sites": [["Cd", "1a", 0, 0, 0], ["Cd", "1c", 0, 0.5, 0], ["C", "2i", 0.1672, 0.3068, 0.4414], ["C", "2i", 0.2013, 0.1874, 0.5744], ["C", "2i", 0.445, 0.9193, 0.268], ["C", "2i", 0.4558, 0.6468, 0.259], ["O", "2i", 0.1215, 0.8864, 0.7741], ["O", "2i", 0.1366, 0.5764, 0.7774], ["O", "2i", 0.2643, 0.7215, 0.5695], ["N", "2i", 0.2591, 0.8557, 0.1721], ["N", "2i", 0.2659, 0.6829, 0.1667], ["N", "2i", 0.428, 0.2078, 0.6741], ["H", "2i", 0.0836, 0.21, 0.653], ["H", "2i", 0.1791, 0.0553, 0.5246], ["H", "2i", 0.1885, 0.4397, 0.4892], ["H", "2i", 0.28, 0.2844, 0.3589], ["H", "2i", 0.4959, 0.0521, 0.2953], ["H", "2i", 0.4856, 0.4789, 0.724], ["S", "2i", 0.1105, 0.7219, 0.6792], ["Cl", "2i", 0.2836, 0.2585, 0.0346]], "relaxed_in": "r²SCAN+rVV10", "starting_structure": "a measured one from the Crystallography Open Database"}, "values": {"mean_charges_e": {"Cd": 1.34, "C": 0.6, "O": -1.41, "N": -0.99, "H": 0.13, "S": 3.38, "Cl": -0.67}, "charges_of_unlike_sites_e": {"C1": -0.16, "C2": 0.36, "C3": 1.1, "C4": 1.11, "N1": -0.82, "N2": -0.81, "N3": -1.34, "H1": 0.1, "H2": 0.07, "H3": 0.1, "H4": 0.09, "H5": 0.19, "H6": 0.19}, "mean_basin_volumes_Å3": {"Cd": 15.0, "C": 8.3, "O": 16.4, "N": 12.2, "H": 5.2, "S": 4.9, "Cl": 30.3}}, "ground_state": {"method": "r²SCAN+rVV10", "program": "our DFT code", "energy_above_hull_meV_per_atom": 205, "magnetic_order": "none"}, "run_times": {"this_property": ["Our DFT code, r²SCAN+rVV10 single point with Bader charges (38 atoms, 96 k-points): 33 s on 16 vCPUs (AMD EPYC)."]}}